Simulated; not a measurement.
{"formula": "ZnTe", "space_group": "F-43m", "property": "core-level binding energy in X-ray photoemission", "of": {"line": "Te 3d5/2"}, "method": {"name": "HSE06 without the valence electrons' spin–orbit coupling, with a core electron taken out of one atom in a supercell of 32 atoms, and the valence electrons relaxed (ΔSCF)", "program": "dft", "known_error": "In our tests without moments, this calculation in HSE06 put 15 measured lines of elements past Ti too low by 0.4 to 2.8 eV, so only differences between one element's crystals should be set against measurements."}, "notes": ["The hole leaves the supercell charged. The DFT code adds 0.28 eV for its periodic images, with the electrons' permittivity of 7.8 that it gives in r²SCAN.", "Counted from the valence band's top, an energy tells as much of that top as of the atom's charge, and a spectrum that is counted from the Fermi level would lie higher.", "If the valence band's top is mainly of the p states of Te, spin–orbit coupling would raise it, and the energy with it, by tenths of an eV.", "The energies are the calculation's own, with no measured line to set their scale. In the supercell, the DFT code's search for a lower state of the electrons was off. Satellites, vibrations and surfaces are left out.", "The remaining notes are on the crystal's structure and ground state.", "The gap in r²SCAN+rVV10 is typically 20 to 30% too narrow, by our tests.", "With spin–orbit coupling a gap in r²SCAN+rVV10 is usually too narrow, so it needn't be nearer the real one than the gap without."], "structure": {"cell": {"a": 6.082}, "sites": [["Zn", "4a", 0, 0, 0], ["Te", "4c", 0.25, 0.25, 0.25]], "relaxed_in": "r²SCAN+rVV10", "starting_structure": "a measured one from the Crystallography Open Database"}, "values": {"binding_energy_from_the_valence_band_top_eV": 569.13, "counted_from": "the valence band's top"}, "ground_state": {"method": "r²SCAN+rVV10", "program": "dft", "energy_above_hull_meV_per_atom": 0, "magnetic_order": "none"}, "notes_on_the_results": {"notes": ["The same calculation in plain r²SCAN gives 572.10 eV. Part of that difference is the core's own, and alike in all of the element's crystals."]}, "run_times": {"this_property": ["HSE06 single point (2 atoms, 128 k-points): 5 s on 16 vCPUs (AMD EPYC).", "r²SCAN DFPT permittivity and Born charges with their ground state (2 atoms, 7×7×7 k-mesh, 7×7×7 k-mesh for the density and further k-points of its own for the field's response): 8 s on 4 vCPUs (AMD EPYC).", "pydefect, image-charge correction: 1 s on 4 vCPUs (AMD EPYC).", "HSE06 ΔSCF core-level binding energy from a ground state and a spin-polarised core-hole run (32 atoms, 2×2×2 k-mesh): 8.2 min on 16 vCPUs (AMD EPYC).", "r²SCAN+rVV10 single point (2 atoms, 128 k-points): 5 s on 4 vCPUs (AMD EPYC).", "r²SCAN single point (2 atoms, 128 k-points): 3 s on 4 vCPUs (AMD EPYC).", "r²SCAN ΔSCF core-level binding energy from a ground state and a spin-polarised core-hole run (32 atoms, 2×2×2 k-mesh): 40 s on 16 vCPUs (AMD EPYC).", "Together these used 2.4 vCPU-hours."]}}